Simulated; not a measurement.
{"formula": "B4C", "space_group": "Cm", "property": "thermal expansion", "method": {"name": "the quasi-harmonic approximation to first order (Grüneisen's relation), by finite displacements in r²SCAN", "program": "The DFT code for the forces and stresses, with our own scripts for the phonons and their sums", "known_error": "In our test of r²SCAN on 31 insulators without moments, mostly simple and all bonded in three dimensions, the mean coefficient near 300 K was typically 9% from the measured one, and nine in ten were within 20%, while the seven whose axes were compared, all uniaxial, were typically 1 × 10⁻⁶/K off along an axis and 4 at worst, which a crystal that expands more may exceed."}, "notes": ["The phonons are frozen waves at 4 special wavevectors, in supercells of up to 60 atoms, with the crystal pulled and pushed by up to 0.8%.", "The modes and the stiffness are kept as at 0 K, so above 300 K a real crystal's coefficient usually rises further than these do.", "The full quasi-harmonic approximation, which lets the crystal soften as it swells and here, as a simplification, takes each frequency as a straight line in the strain, tends to overshoot in insulators.", "The listed modes are at the volume of 0 K, and their Grüneisen parameters are for pressure from all sides. A single mode's is less sure than a group's, above all at a low frequency.", "Left out are defects, melting and other changes of phase, and any anharmonicity beyond the modes' shift with strain.", "A mean coefficient is over the directions, and at one temperature unless a range is named. The bulk moduli are Reuss's bound. Those at 0 and 300 K are the static lattice's at those temperatures' volumes, so they have only the softening that comes from swelling. The modes are grouped by frequency, and their Grüneisen parameters are weighted by heat capacity. Those, the thermal pressures and any compliances are at the volume of 0 K with zero-point motion, and the mean coefficient is the thermal pressure over three times the modulus there.", "Wavevectors q are in the reciprocal axes of the conventional cell.", "The remaining notes are on the crystal's structure and ground state.", "The gap in r²SCAN is typically 20 to 30% too narrow, by our tests."], "caution": "Some of these results are doubtful; see the notes after them.", "values": {"mean_linear_expansion_at_300_K_1e-6_per_K": 2.3, "expansion_by_axis_at_300_K_1e-6_per_K": {"a": 2.5, "b": 2.3, "c": 2.2}, "principal_expansions_at_300_K_1e-6_per_K": [2.2, 2.3, 2.5], "mean_linear_expansion_by_temperature_1e-6_per_K": {"100 K": null, "200 K": 0.9, "300 K": 2.3, "400 K": 3.5, "500 K": 4.3, "700 K": 5.3, "1000 K": 6.0, "1300 K": 6.3}, "mean_linear_expansion_from_300_to_1000_K_1e-6_per_K": 4.8, "fully_quasi_harmonic_expansion_at_300_K_1e-6_per_K": 2.3, "mean_gruneisen_parameter_at_300_K": 0.69, "mean_frequency_by_third_of_the_modes_cm-1": {"lowest": 456, "middle": 731, "highest": 1040}, "gruneisen_parameter_by_third_of_the_modes": {"lowest": 0.4, "middle": 1.0, "highest": 1.1}, "part_of_mean_expansion_by_third_of_the_modes_1e-6_per_K": {"lowest": 0.7, "middle": 1.0, "highest": 0.6}, "thermal_pressure_at_300_K_MPa_per_K": 1.6, "zero_point_swelling_percent_of_volume": 1.2, "volume_at_300_K_Å3_per_atom": 7.31, "density_at_300_K_g_per_cm3": 2.51, "static_bulk_modulus_GPa": 245, "bulk_modulus_at_0_K_GPa": 237, "bulk_modulus_at_300_K_GPa": 237, "heat_capacity_at_constant_pressure_at_300_K_J_per_K_mol_atoms": 10.5, "specific_heat_at_300_K_J_per_g_K": 0.949, "calculated_wavevectors": [{"at": "q = (0, 1/2, 0)", "percent_of_zone": 25.0, "modes_as_cm-1_and_gruneisen_parameter": [[232, 0.31], [274, 0.38], [328, -0.33], [374, 0.64], [410, 0.0], [429, 0.13], [447, 0.4], [463, 0.71], [511, 0.45], [529, 0.53], [537, 0.93], [550, 0.82], [577, 0.82], [583, 0.6], [618, 0.85], [644, 0.79], [647, 0.82], [656, 0.62], [666, 0.98], [687, 1.03], [710, 1.12], [720, 1.05], [730, 1.09], [747, 1.09], [774, 0.95], [780, 0.99], [790, 1.05], [794, 0.97], [809, 0.81], [828, 0.98], [836, 0.97], [852, 0.87], [886, 0.98], [887, 1.14], [985, 1.0], [994, 0.98], [1011, 1.6], [1033, 1.41], [1044, 1.33], [1053, 1.3], [1077, 0.91], [1087, 1.24], [1102, 1.29], [1126, 1.32], [1608, 0.65]]}, {"at": "q = (1/2, 0, 0)", "percent_of_zone": 25.0, "modes_as_cm-1_and_gruneisen_parameter": [[194, 0.46], [200, 0.33], [290, 0.84], [380, -0.11], [410, -0.2], [423, -0.33], [440, 0.51], [462, 0.19], [497, 0.57], [512, 0.77], [551, 0.7], [552, 0.88], [567, 0.66], [586, 0.93], [590, 0.6], [631, 0.75], [642, 0.86], [669, 0.69], [690, 1.17], [700, 1.17], [729, 1.0], [745, 1.12], [753, 1.12], [759, 0.84], [765, 0.96], [773, 1.08], [793, 0.9], [794, 1.03], [811, 1.0], [820, 0.92], [834, 0.91], [859, 1.07], [879, 0.94], [882, 1.07], [972, 1.05], [993, 1.02], [1017, 1.44], [1029, 1.37], [1043, 1.34], [1059, 1.29], [1082, 1.02], [1083, 1.32], [1097, 1.19], [1126, 1.29], [1616, 0.65]]}, {"at": "q = (0, 1/2, 1/2)", "percent_of_zone": 25.0, "modes_as_cm-1_and_gruneisen_parameter": [[315, -0.03], [335, 0.28], [350, -0.09], [357, 0.23], [412, 0.18], [420, 0.39], [428, 0.47], [439, 0.32], [476, 0.12], [516, 0.75], [566, 0.84], [575, 0.76], [606, 0.84], [609, 0.81], [624, 1.12], [638, 1.01], [647, 0.8], [650, 0.9], [664, 0.85], [675, 0.98], [681, 0.78], [719, 0.95], [722, 0.89], [732, 0.95], [753, 1.0], [763, 1.04], [773, 1.12], [793, 1.05], [817, 0.94], [828, 0.91], [839, 0.98], [866, 1.01], [876, 1.06], [897, 1.09], [983, 0.94], [1013, 1.21], [1022, 1.41], [1032, 1.25], [1038, 1.35], [1050, 1.31], [1074, 0.98], [1076, 1.27], [1110, 1.26], [1131, 1.27], [1612, 0.65]]}, {"at": "q = (1/2, 0, −1/2)", "percent_of_zone": 25.0, "modes_as_cm-1_and_gruneisen_parameter": [[259, 0.24], [283, 0.29], [341, -0.19], [368, 0.58], [368, -0.11], [397, 0.14], [439, 0.08], [453, 0.54], [454, 0.15], [513, 0.93], [549, 0.7], [589, 0.38], [592, 0.72], [612, 0.83], [616, 0.89], [643, 0.77], [653, 1.16], [668, 0.96], [676, 0.91], [681, 0.97], [716, 0.93], [723, 0.93], [736, 1.05], [742, 0.9], [760, 1.11], [763, 1.01], [781, 0.98], [793, 1.07], [806, 1.03], [837, 1.03], [846, 0.91], [854, 0.94], [874, 1.18], [887, 1.02], [976, 0.96], [1004, 1.2], [1024, 1.4], [1025, 1.22], [1051, 1.3], [1054, 1.31], [1069, 1.14], [1086, 1.3], [1105, 1.13], [1132, 1.25], [1620, 0.64]]}]}, "measured": ["Measured on B4C (rhombohedral boron carbide, R-3m): bulk modulus 233.3 GPa (ceramic, 300 K, resonant ultrasound spectroscopy).", "Measured on B4C (rhombohedral, R-3m): bulk modulus 254 GPa (298 K).", "Measured on B4C (R-3m): density 2.52 g/cm³ (pore-free).", "Measured on B4C (R-3m): density 2.52 g/cm³ (rhombohedral).", "Measured on B12C3 (boron carbide type, R-3m): density 2.52 g/cm³.", "Measured on B4C (R-3m): heat capacity 52.5 J/(mol K) (ceramic, hot pressed).", "Measured on B4C (R-3m): heat capacity 55.25 J/(mol K) (298 K).", "Measured on B4C (R-3m): heat capacity 53.1 J/(mol K) (298 K).", "Measured on B4C (R-3m): linear thermal expansion coefficient 4.5 10⁻⁶/K (approximate).", "Measured on B4C (rhombohedral, R-3m): linear thermal expansion coefficient 4.3 10⁻⁶/K.", "Measured on B4C (R-3m): linear thermal expansion coefficient 4.5 10⁻⁶/K (mean value).", "Measured on B4C (R-3m): linear thermal expansion coefficient 5.73 10⁻⁶/K.", "Measured on B4C (rhombohedral boron carbide, R-3m): linear thermal expansion coefficient 6 10⁻⁶/K (ceramic, 298 to 1273 K, dilatometry).", "Measured on B4C (R-3m): linear thermal expansion coefficient 4.5 10⁻⁶/K (average)."], "structure": {"cell": {"a": 8.753, "b": 5.594, "c": 5.045, "beta": 118.8}, "sites": [["B", "2a", 0, 0, 0], ["B", "2a", 0.1853, 0, 0.6569], ["B", "2a", 0.3835, 0, 0.6313], ["B", "2a", 0.694, 0, 0.8085], ["B", "4b", 0.0249, 0.1625, 0.324], ["B", "4b", 0.1327, 0.2567, 0.1186], ["B", "4b", 0.251, 0.2543, 0.5142], ["B", "4b", 0.3567, 0.161, 0.3041], ["C", "2a", 0.1965, 0, 0.9945], ["C", "2a", 0.5729, 0, 0.9234], ["C", "2a", 0.8176, 0, 0.701]], "relaxed_in": "r²SCAN", "starting_structure": "a calculated one from the Alexandria database"}, "ground_state": {"method": "r²SCAN", "program": "dft", "energy_above_hull_meV_per_atom": 0, "magnetic_order": "none"}, "notes_on_the_results": {"notes": ["As a check, a set that samples the zone more coarsely (one special wavevector, in a supercell of 30 atoms) gives a mean coefficient of 2.3 × 10⁻⁶/K and a mean Grüneisen parameter of 0.68. In one direction the two sets' coefficients differ by up to 0.2 × 10⁻⁶/K. Both sets were chosen by the learned potentials PET-OMAD and PET-MAD, which give 3.1 and 1.9 × 10⁻⁶/K for the mean coefficient, on structures that the potentials relaxed and DFT didn't.", "At 100 K these wavevectors give a mean coefficient of 0.1 × 10⁻⁶/K, which may be far off and isn't counted as a result, since they stand poorly for the lowest modes.", "In the coarser set of wavevectors, the Grüneisen parameters of the groups of modes differ by up to 0.03, and their mean frequencies by up to 1%.", "Modes with a negative Grüneisen parameter cancel 2% of what the rest adds to the mean coefficient. In the coarser set that share is 2%.", "In so low a symmetry the expansion's principal directions needn't be the cell's axes. That of the lowest coefficient lies at 81° to a, 90° to b and 19° to c, and that of the highest at 9° to a, 90° to b and 71° to c. At the rate that holds at 300 K, β changes by 0.00° for each 1000 K.", "In DFT the crystal has no imaginary mode at the wavevectors that were calculated for these numbers, near the volume that zero-point motion gives it. It is stable throughout the zone in the learned potentials PET-OMAD, PET-MAD and PET-OMat, on structures that the potentials relaxed and DFT didn't.", "A separate calculation of its harmonic spectrum, by frozen waves, found no imaginary mode at its own wavevectors."]}, "run_times": {"this_property": ["The learned potential PET-OMAD, relaxation, and quasi-harmonic phonons in supercells (15-atom unit cell): 4.5 min on 4 vCPUs (AMD EPYC).", "The learned potential PET-MAD, relaxation, and quasi-harmonic phonons in supercells (15-atom unit cell): 6.7 min on 4 vCPUs (AMD EPYC).", "The learned potential PET-OMat, relaxation, and quasi-harmonic phonons in supercells (15-atom unit cell): 4.7 min on 4 vCPUs (AMD EPYC).", "r²SCAN single point, 80 runs (15 atoms, 192 k-points): 8 to 13 s each on 4 vCPUs (AMD EPYC), summing to 14 min.", "r²SCAN single point, 1160 runs: from 5 s (30 atoms, 80 k-points) to 21 s (60 atoms, 45 k-points) on 16 vCPUs (AMD EPYC), summing to 3.8 h.", "Together these used 62 vCPU-hours."]}}